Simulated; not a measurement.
{"formula": "LuY3O6", "space_group": "C2", "property": "Pockels effect", "method": {"name": "r²SCAN perturbation theory for χ⁽²⁾, the Raman tensors, the Born charges and the vibrations at Γ, in a clamped cell at 0 K and at low optical frequency", "program": "The DFT code, with our own scripts for combining those by Veithen, Gonze and Ghosez's formula", "known_error": "In our tests on ten bulk crystals with gaps over 1.5 eV in r²SCAN, a main entry was typically 16% from the measured one and 0.6 to 1.3 times it, but three or four times off against films of AlN and GaN, and other entries were rougher."}, "notes": ["r is in Voigt's notation, with x along a, y along b and z normal to both. Symmetry gives the entries that aren't listed, and all change sign in the inverted crystal.", "Each largest value is over all polarisations of the light and directions of the field. The field's sense, which isn't given, is the one that makes r positive, and its parts' signs follow that.", "A field E changes the refractive index n by −n³rE/2.", "The electrons' and the ions' parts are given for the six largest entries only.", "The remaining notes are on the crystal's structure and ground state.", "The gap in r²SCAN is typically 20 to 30% too narrow, by our tests."], "values": {"largest_r_pm_per_V": 0.21, "largest_n3r_pm_per_V": 1.53, "largest_n3r_over_the_permittivity_along_the_field_pm_per_V": 0.12, "of_the_largest_r": {"light_polarised": "at θ = 84° from z and φ = 139° from x", "field": "at θ = 74° from z and φ = −49° from x", "electrons_part_pm_per_V": 0.04, "ions_part_pm_per_V": 0.17, "clamped_permittivity_along_the_field": 12.8}, "r_pm_per_V": {"r12": 0.18, "r61": 0.13, "r22": 0.13, "r43": -0.1, "r63": 0.04, "r41": -0.04, "r52": 0.02, "r32": 0.0}, "electrons_parts_pm_per_V": {"r12": 0.03, "r61": 0.03, "r22": 0.03, "r43": -0.05, "r63": 0.0, "r41": 0.0}, "ions_parts_pm_per_V": {"r12": 0.15, "r61": 0.1, "r22": 0.09, "r43": -0.04, "r63": 0.04, "r41": -0.04}, "refractive_indices_for_light_polarised": {"along b": 1.943, "at θ = 57° from z and φ = 0° from x": 1.944, "at θ = 33° from z and φ = 180° from x": 1.945}}, "structure": {"cell": {"a": 14.913, "b": 10.548, "c": 10.543, "beta": 134.99}, "sites": [["Lu", "2a", 0, 0, 0], ["Lu", "2a", 0, 0.498, 0], ["Lu", "4c", 0.249, 0.2819, 0.2166], ["Y", "2b", 0, 0.0636, 0.5], ["Y", "2b", 0, 0.5656, 0.5], ["Y", "4c", 0.0009, 0.2808, 0.2478], ["Y", "4c", 0.0005, 0.7827, 0.7504], ["Y", "4c", 0.2174, 0.5319, 0.4671], ["Y", "4c", 0.2187, 0.0319, 0.969], ["Y", "4c", 0.249, 0.7819, 0.2809], ["O", "4c", 0.0959, 0.6501, 0.2038], ["O", "4c", 0.0981, 0.4119, 0.4879], ["O", "4c", 0.0995, 0.1517, 0.995], ["O", "4c", 0.1017, 0.9104, 0.7087], ["O", "4c", 0.128, 0.9249, 0.2778], ["O", "4c", 0.1285, 0.423, 0.9793], ["O", "4c", 0.1301, 0.1409, 0.4787], ["O", "4c", 0.1305, 0.6427, 0.7814], ["O", "4c", 0.1395, 0.8818, 0.0202], ["O", "4c", 0.1409, 0.1842, 0.7626], ["O", "4c", 0.1417, 0.3798, 0.2587], ["O", "4c", 0.1432, 0.6863, 0.5239]], "relaxed_in": "r²SCAN", "starting_structure": "a guess, made by putting other elements into another crystal's structure, and relaxing or resizing it with learned potentials"}, "ground_state": {"method": "r²SCAN", "program": "dft", "energy_above_hull_meV_per_atom": 2, "magnetic_order": "none"}, "notes_on_the_results": {"notes": ["The electrons' response keeps r²SCAN's own gap, which is about 4.5 eV on its k-mesh, though a mesh can miss the band edges. The cell is clamped, as above its acoustic resonances, so the part that a piezoelectric strain adds is left out.", "The product n³r is largest for about the same light and field as r.", "The ratio of n³r to the clamped permittivity along the field is largest for about the same light and field as r."]}, "run_times": {"this_property": ["r²SCAN DFPT Raman tensors and χ⁽²⁾ with their ground state (40 atoms, 2×2×2 k-mesh, 18-point k-mesh for the density and further k-points of its own for the field's response): 8.3 min on 16 vCPUs (Intel Xeon).", "r²SCAN DFPT Γ-point phonons, permittivity and Born charges with their ground state (40 atoms, 24 k-points, further k-points of its own for the field's response): 5.0 min on 16 vCPUs (AMD EPYC).", "Together these used 3.5 vCPU-hours."]}}